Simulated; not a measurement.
{"formula": "ZrW2", "space_group": "Fd-3m", "property": "electron–phonon coupling and superconductivity", "method": {"name": "Harmonic phonons and their coupling to the electrons by linear response in PBEsol, with spin–orbit coupling, and then the isotropic Eliashberg equations, with an assumed μ* of 0.13, the conventional value (arXiv:cond-mat/9604124), which we take at the phonons' root mean square energy", "program": "dft", "known_error": "In our tests on 11 heavy superconductors it gave 0.4 to 3.4 times the measured transition temperatures, and typically 0.8 times."}, "notes": ["The mesh of phonons stands for a supercell 13 Å wide. The electrons' smearing of 0.4 eV, with which the phonons were calculated, can hide a weak charge-density wave. For the sums over the Fermi surface, the phonons and their coupling were interpolated onto a much denser mesh.", "A transition temperature of zero means that none was found down to 0.1 K.", "It's in PBEsol since we don't run r²SCAN's linear response with spin–orbit coupling."], "caution": "Some of these results are doubtful; see the notes after them.", "values": {"electron_phonon_coupling_lambda": 0.22, "lambda_by_the_element_that_moves": {"Zr": 0.07, "W": 0.15}, "three_lowest_branches_share_of_lambda_percent": 18, "most_strongly_coupled_share_of_the_zone_that_gives_half_of_lambda_percent": 39, "superconducting_temperature_K": 0.0, "superconducting_temperature_at_other_mu_star_K": {"0.10": 0, "0.16": 0}, "superconducting_temperature_anisotropic_K": 0.0, "sommerfeld_coefficient_with_phonon_enhancement_mJ_per_K2_per_mol_of_formula_units": 4.1, "states_of_both_spins_at_fermi_level_per_eV_per_atom": 0.47, "plasma_energy_eV": 4.6, "root_mean_square_fermi_speed_1e6_m_per_s": 0.56, "coupling_weighted_logarithmic_mean_phonon_energy_meV": 18, "coupling_weighted_root_mean_square_phonon_energy_meV": 19, "lambda_times_mean_square_phonon_energy_meV2": 80, "phonon_energy_below_which_half_of_lambda_lies_meV": 18, "highest_phonon_energy_meV": 33}, "measured": ["Measured: superconducting temperature 2.16 K."], "structure": {"origin_choice": 2, "cell": {"a": 7.632}, "sites": [["Zr", "8a", 0.125, 0.125, 0.125], ["W", "16d", 0.5, 0.5, 0.5]], "relaxed_in": "r²SCAN", "starting_structure": "a measured one from the Crystallography Open Database"}, "ground_state": {"method": "r²SCAN", "program": "dft", "energy_above_hull_meV_per_atom": 0, "magnetic_order": "none"}, "notes_on_the_results": {"notes": ["The values aren't for the structure given, but for the one to which it relaxes again in PBEsol without spin–orbit coupling, where its volume is 2.0% smaller.", "With an eighth of the points on the mesh for the Fermi surface, λ comes out within 1%. The full mesh's density of states is within 3% of the converged one. The phonons' own mesh wasn't refined. At q = (0.5, 0.5, 0.5) in the reciprocal axes of the cell that is given, where a distortion would double the primitive cell, the phonons are merely interpolated, so an instability there could be missed.", "The remaining notes are on the crystal's structure and ground state.", "Learned potentials relaxed some other structures of this formula and put them higher, and DFT didn't calculate them, so one may still be lower."]}, "run_times": {"this_property": ["PBEsol single point, 2 runs (6 atoms): 4 s (5×5×5 k-mesh) and 4 s (9×9×9 k-mesh) on 4 vCPUs.", "PBEsol relaxation (6 atoms, 7×7×7 k-mesh, 5 steps): 4 s on 4 vCPUs (AMD EPYC 9R45).", "PBEsol+SOC DFPT electron–phonon coupling with its ground state, Boltzmann resistivity and Eliashberg equations (6 atoms, 432 k-points, 16-point q-mesh, 8,192-point fine k- and q-mesh): 22 min on 60 vCPUs (Intel Xeon).", "Together these used 22 vCPU-hours."]}}